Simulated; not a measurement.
{"formula": "NbRu3Ga2", "space_group": "P4/mmm", "property": "relaxed structure and formation energy", "method": {"name": "r²SCAN", "program": "dft", "known_error": "On alloys and other crystals with few anions or none in our tests, it missed measured formation enthalpies by 0.05 eV per atom and volumes by 1.5% on average. Its competing phases and elements may have used any of our builds. Put on one zero, their energies agreed within 0.13 meV per atom in nine of ten, but about one magnetic run in fifty ended in another state."}, "notes": ["A learned potential took the relaxation's first steps, and DFT finished it. No distortion of lower symmetry was looked for, except any that an order of spins or orbitals brings, so the crystal may be unstable against one.", "The hull is built from a list of measured and predicted phases of these elements, in the same method. Most of those were relaxed by a learned potential and then loosely by DFT, which in a few left the potential's cell as it was.", "In our tests the cohesive energies of 22 transition metals missed by 0.4 eV per atom on average, and a compound carries its elements' errors in proportion.", "The states at the Fermi level are averaged over about 0.1 eV.", "A label such as Ru1 counts that element's sites, in the structure's order.", "The formation energy is relative to bcc Nb, hcp Ru and α-Ga.", "Our list of phases has no other structure of this formula, so none was compared."], "structure": {"cell": {"a": 3.097, "c": 8.954}, "sites": [["Nb", "1a", 0, 0, 0], ["Ru", "1d", 0.5, 0.5, 0.5], ["Ru", "2h", 0.5, 0.5, 0.1706], ["Ga", "2g", 0, 0, 0.3419]], "relaxed_in": "r²SCAN", "before_relaxation": {"source": "a calculated one from the Alexandria database", "space_group": "P4/mmm", "cell": {"a": 3.132, "c": 9.009}, "sites": [["Nb", "1a", 0, 0, 0], ["Ru", "1d", 0.5, 0.5, 0.5], ["Ru", "2h", 0.5, 0.5, 0.1708], ["Ga", "2g", 0, 0, 0.3421]]}}, "values": {"formation_energy_eV_per_atom": -0.434, "energy_above_hull_meV_per_atom": 78, "cohesive_energy_eV_per_atom": 5.6, "band_gap_eV": 0.0, "states_at_fermi_level_per_eV_per_atom": 0.31, "unenhanced_sommerfeld_coefficient_mJ_per_K2_per_mol_of_atoms": 0.74, "density_g_per_cm3": 10.35, "volume_Å3_per_atom": 14.31, "magnetic_order": "none", "dimensions_of_bonding": 3, "is_polar": false, "nearest_neighbours_Å": {"Ru–Ga": 2.61, "Nb–Ru": 2.67}, "neighbours": {"Nb": "8 Ru at 2.67 Å, 2 Ga at 3.06 Å and 4 Nb at 3.10 Å", "Ru1": "8 Ga at 2.61 Å and 6 Ru (2 at 2.95 and 4 at 3.10 Å)", "Ru2": "4 Nb at 2.67 Å, 4 Ga at 2.67 Å and 6 Ru (1 at 2.95, 1 at 3.06 and 4 at 3.10 Å)", "Ga": "8 Ru (4 at 2.61 and 4 at 2.67 Å), 5 Ga (1 at 2.83 and 4 at 3.10 Å) and 1 Nb at 3.06 Å"}, "lowest_mixture_of_other_formulas": [{"formula": "NbRu6Ga5", "space_group": "Cmmm", "share_of_atoms": 0.5, "formation_energy_eV_per_atom": -0.436, "structure_is_from": "Alexandria"}, {"formula": "Ru2NbGa", "space_group": "Fm-3m", "share_of_atoms": 0.5, "formation_energy_eV_per_atom": -0.587, "structure_is_from": "the Materials Project"}], "energy_above_that_mixture_meV_per_atom": 78}, "notes_on_the_results": {"notes": ["No lower state came from starting with parallel or opposed spins."]}, "run_times": {"relaxation_and_ground_state": ["The learned potential PET-MAD, first guess at the structure, which DFT may not use (6 atoms): 11 s on 4 vCPUs (AMD EPYC).", "r²SCAN single point, 12 runs: from 5 s (6 atoms, 384 k-points, light settings) to 25 s (12 atoms, 200 k-points, spin-polarised, light settings) on 4 vCPUs (AMD EPYC), summing to 2.3 min.", "r²SCAN relaxation (6 atoms, 432 k-points, 5 steps): 10 s on 4 vCPUs (AMD EPYC).", "r²SCAN single point with band energies (6 atoms, 486 k-points, bands at 234 k-points): 13 s on 4 vCPUs (AMD EPYC).", "Together these used 12 vCPU-minutes."]}}